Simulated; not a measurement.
{"formula": "WRu4Ga3", "space_group": "R-3m", "property": "relaxed structure and formation energy", "method": {"name": "r²SCAN", "program": "dft", "known_error": "On alloys and other crystals with few anions or none in our tests, it missed measured formation enthalpies by 0.05 eV per atom and volumes by 1.5% on average. Its competing phases and elements may have used one too. Put on one zero, their energies agreed within 0.13 meV per atom in nine of ten, but about one magnetic run in fifty ended in another state."}, "notes": ["A learned potential took the relaxation's first steps, and DFT finished it. No distortion of lower symmetry was looked for, except any that an order of spins or orbitals brings, so the crystal may be unstable against one.", "The values with spin–orbit coupling rest on a further run, with no atom moved. All the others leave it out.", "The hull is built from a list of measured and predicted phases of these elements, in the same method. Most of those were relaxed by a learned potential and then loosely by DFT, which in a few left the potential's cell as it was.", "In our tests the cohesive energies of 22 transition metals missed by 0.4 eV per atom on average, and a compound carries its elements' errors in proportion.", "The states at the Fermi level are averaged over about 0.1 eV.", "A label such as Ru1 counts that element's sites, in the structure's order.", "The formation energy is relative to bcc W, hcp Ru and α-Ga.", "Our list of phases has no other structure of this formula, so none was compared."], "values": {"formation_energy_eV_per_atom": -0.337, "energy_above_hull_meV_per_atom": 0, "cohesive_energy_eV_per_atom": 5.55, "band_gap_eV": 0.0, "states_at_fermi_level_per_eV_per_atom": 0.31, "unenhanced_sommerfeld_coefficient_mJ_per_K2_per_mol_of_atoms": 0.72, "density_g_per_cm3": 11.95, "volume_Å3_per_atom": 13.85, "magnetic_order": "none", "formation_energy_with_spin_orbit_eV_per_atom": -0.333, "band_gap_with_spin_orbit_eV": 0.0, "states_at_fermi_level_with_spin_orbit_per_eV_per_atom": 0.31, "dimensions_of_bonding": 3, "is_polar": false, "nearest_neighbours_Å": {"W–Ru": 2.58, "Ru–Ga": 2.6}, "neighbours": {"W": "8 Ru (2 at 2.58 and 6 at 2.62 Å) and 6 Ga at 3.03 Å", "Ru1": "1 W at 2.58 Å, 7 Ga (1 at 2.61, 3 at 2.62 and 3 at 2.63 Å) and 6 Ru (3 at 3.02 and 3 at 3.05 Å)", "Ru2": "5 Ga (1 at 2.60, 1 at 2.61 and 3 at 2.63 Å), 3 W at 2.62 Å and 6 Ru (3 at 3.01 and 3 at 3.02 Å)", "Ga1": "8 Ru (2 at 2.61 and 6 at 2.63 Å) and 6 Ga at 3.02 Å", "Ga2": "8 Ru at 2.60 to 2.63 Å, 3 Ga at 3.02 Å and 3 W at 3.03 Å"}, "lowest_mixture_of_other_formulas": [{"formula": "RuGa2", "space_group": "Fddd", "share_of_atoms": 0.562, "formation_energy_eV_per_atom": -0.439, "structure_is_from": "the Materials Project"}, {"formula": "WRu3", "space_group": "P6_3/mmc", "share_of_atoms": 0.417, "formation_energy_eV_per_atom": -0.051, "structure_is_from": "the Materials Project"}, {"formula": "W", "share_of_atoms": 0.021}], "energy_above_that_mixture_meV_per_atom": -69}, "structure": {"cell": {"a": 4.295, "c": 20.813}, "sites": [["W", "3a", 0, 0, 0], ["Ru", "6c", 0, 0, 0.1241], ["Ru", "6c", 0, 0, 0.3745], ["Ga", "3b", 0, 0, 0.5], ["Ga", "6c", 0, 0, 0.2496]], "relaxed_in": "r²SCAN", "before_relaxation": {"source": "a calculated one from the Alexandria database", "space_group": "R-3m", "cell": {"a": 4.334, "c": 21.028}, "sites": [["W", "3a", 0, 0, 0], ["Ru", "6c", 0, 0, 0.1241], ["Ru", "6c", 0, 0, 0.3745], ["Ga", "3b", 0, 0, 0.5], ["Ga", "6c", 0, 0, 0.2497]]}}, "notes_on_the_results": {"notes": ["The relaxed crystal is itself among the listed phases, one from Alexandria.", "No lower state came from starting with parallel spins."]}, "run_times": {"relaxation_and_ground_state": ["The learned potential PET-MAD, first guess at the structure, which DFT may not use (8 atoms): 15 s on 4 vCPUs (AMD EPYC).", "r²SCAN single point, 5 runs (8 atoms): from 8 s (256 k-points, spin-polarised, light settings) to 16 s (864 k-points) on 4 vCPUs (AMD EPYC), summing to 56 s.", "r²SCAN relaxation (8 atoms, 392 k-points, 5 steps): 21 s on 4 vCPUs (AMD EPYC).", "r²SCAN single point with band energies (8 atoms, 500 k-points, bands at 213 k-points): 10 s on 16 vCPUs (AMD EPYC).", "r²SCAN single point with density of states (8 atoms, 196 k-points, 1,568-point k-mesh for the density of states): 15 s on 4 vCPUs (AMD EPYC).", "r²SCAN+SOC single point with density of states (8 atoms, 196 k-points, 1,568-point k-mesh for the density of states): 15 s on 16 vCPUs (AMD EPYC).", "Together these used 14 vCPU-minutes."]}}